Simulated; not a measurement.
{"formula": "Cs3SrZn2F9", "space_group": "P-3m1", "property": "electric field gradients and quadrupole couplings", "method": {"name": "r²SCAN", "program": "dft", "known_error": "In our tests on 74 crystals, 83 quadrupole couplings of various elements lay typically 10% from the measured ones, and within 25% four times in five, though small ones can be far off."}, "notes": ["The gradients are for atoms at rest. Vzz is the tensor's principal value of largest size. A coupling is the size of eQVzz/h, for the isotope's tabulated quadrupole moment Q (Stone, IAEA, INDC(NDS)-0833, 2021). A site's number counts its element's sites in the structure's order.", "The remaining notes are on the crystal's structure and ground state.", "The gap of a halide in r²SCAN is typically 25 to 35% too narrow, by our tests."], "structure": {"cell": {"a": 6.179, "c": 7.611}, "sites": [["Cs", "1a", 0, 0, 0], ["Cs", "2d", "1/3", "2/3", 0.3257], ["Sr", "1b", 0, 0, 0.5], ["Zn", "2d", "1/3", "2/3", 0.8467], ["F", "3e", 0.5, 0, 0], ["F", "6i", 0.1802, 0.8198, 0.6878]], "relaxed_in": "r²SCAN", "starting_structure": "a calculated one from the Alexandria database"}, "values": {"sites": {"Cs1": {"Vzz_1e21_V_per_m2": 5.03, "asymmetry": 0.0, "isotope": "133Cs", "quadrupole_coupling_size_MHz": 0.417, "highest_NQR_line_MHz": 0.089}, "Cs2": {"Vzz_1e21_V_per_m2": -1.56, "asymmetry": 0.0, "isotope": "133Cs", "quadrupole_coupling_size_MHz": 0.129, "highest_NQR_line_MHz": 0.028}, "Sr": {"Vzz_1e21_V_per_m2": -1.87, "asymmetry": 0.0, "isotope": "87Sr", "quadrupole_coupling_size_MHz": 13.8, "highest_NQR_line_MHz": 2.3}, "Zn": {"Vzz_1e21_V_per_m2": 0.34, "asymmetry": 0.0, "Vzz_axis": "along c", "isotope": "67Zn", "quadrupole_coupling_size_MHz": 0.998, "highest_NQR_line_MHz": 0.299}, "F1": {"Vzz_1e21_V_per_m2": 10.2, "asymmetry": 0.02}, "F2": {"Vzz_1e21_V_per_m2": 5.73, "asymmetry": 0.02}}}, "ground_state": {"method": "r²SCAN", "program": "dft", "energy_above_hull_meV_per_atom": 29, "magnetic_order": "none"}, "run_times": {"this_property": ["r²SCAN single point with electric field gradients (15 atoms, 144 k-points): 13 s on 4 vCPUs (Intel Xeon)."]}}